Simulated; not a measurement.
{"formula": "LaAl11", "space_group": "I4_1/amd", "property": "relaxed structure and formation energy", "method": {"name": "r²SCAN", "program": "dft", "known_error": "On alloys and other crystals with few anions or none in our tests, it missed measured formation enthalpies by 0.05 eV per atom and volumes by 1.5% on average. Its competing phases and elements may have used any of our builds. Put on one zero, their energies agreed within 0.13 meV per atom in nine of ten, but about one magnetic run in fifty ended in another state."}, "notes": ["A learned potential took the relaxation's first steps, and DFT finished it. No distortion of lower symmetry was looked for, except any that an order of spins or orbitals brings, so the crystal may be unstable against one.", "The hull is built from a list of measured and predicted phases of these elements, in the same method. Most of those were relaxed by a learned potential and then loosely by DFT, which in a few left the potential's cell as it was.", "The states at the Fermi level are averaged over about 0.1 eV.", "A label such as Al1 counts that element's sites, in the structure's order.", "The formation energy is relative to double hcp La and fcc Al.", "Our list of phases has no other structure of this formula, so none was compared."], "structure": {"origin_choice": 2, "cell": {"a": 10.958, "c": 7.231}, "sites": [["La", "4a", 0, 0.75, 0.125], ["Al", "4b", 0, 0.25, 0.375], ["Al", "8d", 0, 0, 0.5], ["Al", "32i", 0.1228, 0.0432, 0.181]], "relaxed_in": "r²SCAN", "before_relaxation": {"source": "a calculated one from the Alexandria database", "space_group": "I4_1/amd", "origin_choice": 2, "cell": {"a": 11.071, "c": 7.235}, "sites": [["La", "4a", 0, 0.75, 0.125], ["Al", "4b", 0, 0.25, 0.375], ["Al", "8d", 0, 0, 0.5], ["Al", "32i", 0.1222, 0.0432, 0.18]]}}, "values": {"formation_energy_eV_per_atom": -0.125, "energy_above_hull_meV_per_atom": 36, "cohesive_energy_eV_per_atom": 3.75, "band_gap_eV": 0.0, "states_at_fermi_level_per_eV_per_atom": 0.46, "unenhanced_sommerfeld_coefficient_mJ_per_K2_per_mol_of_atoms": 1.09, "density_g_per_cm3": 3.33, "volume_Å3_per_atom": 18.09, "magnetic_order": "none", "dimensions_of_bonding": 3, "is_polar": false, "nearest_neighbours_Å": {"Al–Al": 2.69, "La–Al": 3.44}, "neighbours": {"La": "22 Al at 3.44 to 3.85 Å", "Al1": "12 Al (4 at 2.88 and 8 at 2.99 Å) and 2 La at 3.62 Å", "Al2": "10 Al (8 at 2.71 and 2 at 2.88 Å) and 2 La at 3.85 Å", "Al3": "10 Al at 2.69 to 3.09 Å and 2 La at 3.44 and 3.51 Å"}, "lowest_mixture_of_other_formulas": [{"formula": "Al", "share_of_atoms": 0.611}, {"formula": "La3Al11", "space_group": "Immm", "share_of_atoms": 0.389, "formation_energy_eV_per_atom": -0.414, "structure_is_from": "the Materials Project"}], "energy_above_that_mixture_meV_per_atom": 36}, "notes_on_the_results": {"notes": ["The relaxed crystal is itself among the listed phases, one from Alexandria.", "No moments survive from a start with parallel spins."]}, "run_times": {"relaxation_and_ground_state": ["The learned potential PET-MAD, first guess at the structure, which DFT may not use (24 atoms): 12 s on 4 vCPUs (Intel Xeon).", "r²SCAN single point, 2 runs (24 atoms): 11 s (96 k-points, light settings) and 17 s (32 k-points, spin-polarised) on 4 vCPUs (AMD EPYC).", "r²SCAN single point, 2 runs (24 atoms): 8 s (256 k-points) and 8 s (96 k-points, spin-polarised, light settings) on 16 vCPUs (AMD EPYC).", "r²SCAN relaxation, 2 runs (24 atoms): 9 s (96 k-points, 5 steps) and 13 s (256 k-points, 4 steps) on 16 vCPUs (AMD EPYC).", "r²SCAN single point with band energies (24 atoms, 108 k-points, bands at 72 k-points): 17 s on 16 vCPUs (AMD EPYC).", "Together these used 17 vCPU-minutes."]}}